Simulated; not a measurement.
{"formula": "Sc2AuZn", "space_group": "P4/mmm", "property": "electric field gradients and quadrupole couplings", "method": {"name": "r²SCAN", "program": "dft", "known_error": "These runs use's own PAW data, which differ from the ground state's."}, "notes": ["The gradients are for atoms at rest. Vzz is the tensor's principal value of largest size. A coupling is the size of eQVzz/h, for the isotope's tabulated quadrupole moment Q (Stone, IAEA, INDC(NDS)-0833, 2021).", "Spin–orbit coupling is left out, which can move the gradients at and beside Au. In our tests it moved some heavy elements' by next to nothing, and Bi's in Bi₂Se₃ by over half."], "caution": "Some of these results are doubtful; see the notes after them.", "values": {"sites": {"Sc": {"Vzz_1e21_V_per_m2": 0.14, "asymmetry": 0.0, "isotope": "45Sc", "quadrupole_coupling_size_MHz": 0.737, "highest_NQR_line_MHz": 0.158}, "Au": {"Vzz_1e21_V_per_m2": -11.9, "asymmetry": 0.0, "Vzz_axis": "along c", "isotope": "197Au", "quadrupole_coupling_size_MHz": 157, "highest_NQR_line_MHz": 78.5}, "Zn": {"Vzz_1e21_V_per_m2": 2.54, "asymmetry": 0.0, "isotope": "67Zn", "quadrupole_coupling_size_MHz": 7.48, "highest_NQR_line_MHz": 2.25}}}, "structure": {"cell": {"a": 3.377, "c": 6.611}, "sites": [["Sc", "2g", 0, 0, 0.2535], ["Au", "1c", 0.5, 0.5, 0], ["Zn", "1d", 0.5, 0.5, 0.5]], "relaxed_in": "r²SCAN", "starting_structure": "a calculated one from the Open Quantum Materials Database"}, "ground_state": {"method": "r²SCAN", "program": "dft", "energy_above_hull_meV_per_atom": 6, "magnetic_order": "none"}, "notes_on_the_results": {"notes": ["By Löwdin's projections in the DFT code, Au's d orbitals hold 9.59 electrons, and dxy + dx²−y² − (dxz + dyz)/2 − dz² is +0.01, with z along the axis of Vzz. These counts move charge from anions to cations, so they compare only between sites with like neighbours, and to about 0.03 electron. A positive imbalance makes Vzz more positive, but uneven p orbitals, which aren't counted, often outweigh it.", "The gradient at Au is less sure than the known error says. Those of linear gold(I) were 11 to 38% too small, and those of square-planar gold(III) up to 1.9 mm/s off, most of all where the measured one is near zero.", "At Sc and Zn, a coarser mesh of k-points may change the gradient by up to a quarter, or by 0.04 × 10²¹ V/m² where it is small.", "The remaining notes are on the crystal's structure and ground state.", "The crystal lies 6 meV per atom above another structure of this formula, one from OQMD in space group P4/mmm too but with its atoms arranged differently."]}, "run_times": {"this_property": ["r²SCAN single point with electric field gradients (4 atoms, 13,750 k-points): 34 s on 4 vCPUs (AMD EPYC).", "r²SCAN single point with electric field gradients on a coarser k-mesh as a check (4 atoms, 5,202 k-points): 34 s on 4 vCPUs (Intel Xeon).", "r²SCAN single point (4 atoms, 2,744 k-points): 21 s on 4 vCPUs (AMD EPYC).", "Together these used 5.9 vCPU-minutes."]}}